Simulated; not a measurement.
{"formula": "Rh6GaAl5", "space_group": "Cmmm", "property": "surface energy and work function", "of": {"face": "(0 2 1)", "terminations": ["Ga, with Rh at 0.36 Å beneath it as cut", "Rh, with Al at 0.36 Å, Rh at 0.73 Å, Al at 1.09 Å, Rh at 1.44 Å, Al at 1.81 Å, Rh at 2.17 Å, Al at 2.52 Å, Rh at 2.89 Å and Al at 3.26 Å beneath it as cut"]}, "method": {"name": "r²SCAN on a slab", "program": "dft", "known_error": "In our r²SCAN tests, work functions were 0.2 eV too low on average and up to 0.7 (37 faces of 16 crystals), and five elements' mean surface energies within 21% of measurement; compounds' are untested."}, "notes": ["The surface stress is rough: in our test on one face of a metal, it went from 0.8 to 1.9 N/m with the mesh and the thickness.", "The cut breaks 27.3 Rh–Al (2.58 to 2.59 Å), 19.1 Rh–Rh (2.97 to 2.99 Å), 10.9 Al–Al (2.98 Å), 10.9 Rh–Ga (2.58 to 2.59 Å) and 8.2 Ga–Al (2.98 to 2.99 Å) bonds per nm², for the two new faces together.", "The slab's two sides differ, so its energy and stress are their means, and any pair of numbers is in the order of the terminations.", "The slab is bare and stoichiometric. A learned potential (PET-OMat) chose its cut and starting positions, from which r²SCAN relaxed it, with its middle held. A reconstruction may have been missed, and no other thickness was tried."], "values": {"mean_surface_energy_J_per_m2": 2.25, "work_function_eV": [4.58, 4.58], "mean_tensile_surface_stress_averaged_over_directions_N_per_m": 2.3, "outer_atoms_move_out_from_slab_middle_A": [{"Ga": -0.11}, {"Rh": -0.19}]}, "structure": {"cell": {"a": 4.219, "b": 12.656, "c": 5.957}, "sites": [["Rh", "4k", 0, 0, 0.2506], ["Rh", "8n", 0, 0.3331, 0.2504], ["Ga", "2b", 0.5, 0, 0], ["Al", "2c", 0.5, 0, 0.5], ["Al", "4i", 0, 0.1676, 0], ["Al", "4j", 0, 0.1669, 0.5]], "relaxed_in": "r²SCAN", "starting_structure": "a calculated one from the Alexandria database", "slab": {"atoms": 36, "thickness_A": 13.0, "surface_cell": {"a": 4.22, "b": 8.94, "gamma": 103.6}}}, "ground_state": {"method": "r²SCAN", "program": "dft", "energy_above_hull_meV_per_atom": 1, "magnetic_order": "none"}, "notes_on_the_results": {"notes": ["Another cut of this face gives 2.24 J/m², as the mean of its two sides.", "Another cut of this face gives 2.23 J/m²."]}, "run_times": {"this_property": ["The learned potential PET-OMat, first guess at the structure, which DFT may not use (12 atoms): 11 s on 4 vCPUs (AMD EPYC).", "The learned potential PET-OMat, screening and relaxations of candidate slabs, 3 runs (at most 112 atoms): from 51 s (1 face) to 2.7 min (14 faces) on 16 vCPUs, summing to 4.7 min.", "r²SCAN relaxation in a fixed cell, 5 runs (cell with vacuum): from 38 s (24 atoms, 63 k-points, 4 steps) to 3.8 min (72 atoms, 25 k-points, 5 steps) on 16 vCPUs, summing to 9.6 min.", "r²SCAN single point, 9 runs: from 30 s (12 atoms, 1,430 k-points) to 12 min (72 atoms, 49 k-points, cell with vacuum) on 16 vCPUs, summing to 22 min.", "Together these used 9.7 vCPU-hours.", "These runs were for 5 cuts of its faces together."]}}